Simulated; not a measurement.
{"what": "The passage of one K atom through monolayer h-BN with no defect.", "series": ["Metals through monolayer h-BN with no defect (the metal changes)", "K through openings in monolayer h-BN (the opening changes)", "K through sheets with no defect (the sheet changes)"], "method": "Plane-wave PAW DFT in our DFT code, with a smooth cutoff about 510 eV, Gaussian smearing of 0.01 eV, a dipole correction and a search for lower electronic states at each minimum and top. Structures, and every value that names no other method, are from r²SCAN+rVV10 on Γ alone, at its own lattice constant. The values of HSE06+rVV10, rev-vdW-DF2, RPBE are single points at those structures, and not their own minima or saddles. HSE06's rVV10 has our DFT code's own fitted damping. RPBE has no dispersion. The periodic cell is neutral, with one guest, and the sheet free-standing, with no substrate, metal film or field. Energies are static, with no zero-point or thermal terms, and with collinear spin and no spin–orbit coupling.", "search": "The learned potential PET-MAD-S 1.6 proposed the structures: it dropped the atom on up to ten spots of each face (or of one, where they're alike) and put it at 16 random places in the sheet, all within 2.3 Å of the cell's middle, and relaxed 10 ways through, of which 1 had its minima relaxed in DFT. The minima and tops given here were then relaxed in r²SCAN+rVV10, with every atom free and the cell fixed, the tops by a climbing elastic band. The atom was also dropped on any of the usual sites that those lacked in r²SCAN+rVV10 itself. The path is the lowest over all those hops, which may be joined through copies by symmetry. Hops that looked far lower than the highest weren't climbed. No path was tried on which the atom stays behind in place of one of the sheet's, so a lower route may exist.", "lab_check": "The barriers are unchecked, as we found no measured one for a metal's passage through a known opening. Against related measurements, mostly on supported sheets or bulk crystals, r²SCAN+rVV10 missed two of our marks. Taking a top under the free atom's energy plus 0.3 eV as passable, it gave 4 of 5 reported outcomes (3 of them inferred with DFT's help), but not the only one that was blocked, Au at bilayer silica. For K on graphene it gave a binding 46% (0.46 eV) stronger, and a height just over 7% lower, than those on graphite, against marks of 25% and 7%. It met our marks on 6 bond lengths in graphene's holes (1.2% off on average; 4 are EXAFS fits of N-doped carbon powders) and on adatoms' sites and magnetism (5 of 6 right, but not Co's site).", "known_errors": "The search can miss a lower path or minimum. A second one, with other random starts and twice the effort, moved 5 of 58 random cases' barriers by over 0.1 eV: one down by 0.4 eV (53%), and four up by 8 to 14%. Another learned potential led DFT to a barrier over 0.1 eV lower in 2 of 27 (by 4 to 5%), and to such a deeper minimum in 1 of 28 (by 7% of its binding). Cells about twice as large moved 10 barriers by 0.05 eV on average (1.5% of their mean, but 45% of the smallest), and their binding energies by up to 7%, though the cases that depend most on the k-mesh weren't among them. In 4 cases VASP, on the same structures, differed by up to 0.02 eV in the barrier (at most 8%) and up to 0.13 eV in the binding energy (29% of that one).", "definitions": "A minimum counts if the guest has pulled none of the sheet's atoms from its place, or else only where no other was found. A landing is the lowest such one that an atom dropped from that side relaxed into, which can lie within the sheet, or at which the proposed paths stopped at over 0.5 Å from the middle on that side, if the way from there has the same top. A barrier is the path's top over that landing, so it leaves out the energy to get away again afterwards. The binding energy is the free atom's and the empty sheet's, less that of the deepest minimum that counts, which needn't lie on the path. A height is over the sheet's middle plane, as that lies about the atom. The solid metal is bcc K.", "empty_sheet": {"cell": "B36N36", "unstrained_lattice_constant_A": 2.499, "faces_are_alike": true, "widest_straight_channel_radius_to_the_nuclei_A": 1.44, "buckling_A": 0.01, "cell_moment_muB": {"r²SCAN+rVV10": 0.0, "HSE06+rVV10": 0.0, "rev-vdW-DF2": 0.0, "RPBE": 0.0}, "highest_filled_and_lowest_empty_level_from_the_upper_vacuum_eV": {"r²SCAN+rVV10": [-6.04, -0.84], "HSE06+rVV10": [-6.58, -1.03]}}, "free_atom_moment_muB": {"r²SCAN+rVV10": 1.0, "HSE06+rVV10": 1.0, "rev-vdW-DF2": 1.0, "RPBE": 1.0}, "energies": {"barrier_from_above_eV": {"r²SCAN+rVV10": 11.08, "HSE06+rVV10": 11.56, "rev-vdW-DF2": 10.82, "RPBE": 10.42}, "binding_energy_eV": {"r²SCAN+rVV10": 0.19, "HSE06+rVV10": 0.19, "rev-vdW-DF2": 0.22, "RPBE": -0.08}, "top_over_the_free_atom_eV": {"r²SCAN+rVV10": 10.88, "HSE06+rVV10": 11.37, "rev-vdW-DF2": 10.6, "RPBE": 10.5}, "deepest_minimum_over_the_solid_metal_eV": {"r²SCAN+rVV10": 0.73}, "top_over_the_solid_metal_eV": {"r²SCAN+rVV10": 11.8}}, "agreement": {"barrier_from_above": "The 4 functionals span 1.14 eV (10% of r²SCAN+rVV10's value), and agree on the sign.", "binding_energy": "The 4 functionals span 0.30 eV (158% of r²SCAN+rVV10's value), and differ in sign.", "top_over_the_free_atom": "The 4 functionals span 0.87 eV (8% of r²SCAN+rVV10's value), and agree on the sign."}, "rates": {"about": "log₁₀ of the passages a second of an atom at the upper landing, by Arrhenius's law with an assumed, and not calculated, attempt frequency of 10¹³ per second. It leaves out getting away on the far side, and the atom's leaving by easier ways.", "at_100_C": {"r²SCAN+rVV10": -136.6, "HSE06+rVV10": -143.1, "rev-vdW-DF2": -133.1, "RPBE": -127.7, "spread_in_decades": 15.4}, "at_400_C": {"r²SCAN+rVV10": -70.0, "HSE06+rVV10": -73.5, "rev-vdW-DF2": -68.0, "RPBE": -65.0, "spread_in_decades": 8.5}}, "landing_from_above": {"height_A": 3.25, "nearest_neighbours_A": {"N": [3.54, 3.55, 3.55], "B": [3.56, 3.56, 3.57]}, "guest_hirshfeld_moment_muB": 0.76, "guest_bader_charge_e": 0.17, "largest_move_of_a_sheet_atom_A": 0.02, "cell_moment_muB": {"r²SCAN+rVV10": 1.0, "HSE06+rVV10": 1.0, "rev-vdW-DF2": 1.0, "RPBE": 1.0}, "highest_filled_and_lowest_empty_level_from_the_upper_vacuum_eV": {"r²SCAN+rVV10": [-2.57, -1.73], "HSE06+rVV10": [-2.64, -1.82]}}, "top_of_the_path": {"height_A": -0.02, "nearest_neighbours_A": {"B": [2.32, 2.48, 2.52, 2.69], "N": [2.33, 2.52, 2.61, 2.73, 2.79]}, "guest_hirshfeld_moment_muB": 0.09, "guest_bader_charge_e": 0.76, "sheet_bonds_opened": ["B–N from 1.44 to 4.41 Å", "B–N from 1.44 to 3.97 Å"], "largest_move_of_a_sheet_atom_A": 2.54, "cell_moment_muB": {"r²SCAN+rVV10": 1.0, "HSE06+rVV10": 1.0, "rev-vdW-DF2": 1.0, "RPBE": 1.0}, "highest_filled_and_lowest_empty_level_from_the_upper_vacuum_eV": {"r²SCAN+rVV10": [-4.5, -2.35], "HSE06+rVV10": [-4.97, -2.14]}, "energy_of_bending_the_sheet_alone_eV": 12.92}, "path": {"about": "From above to below, in r²SCAN+rVV10. Energies count from the landing from above, and the images' include the smearing's entropy.", "steps": [{"minimum_eV": 0.0, "height_A": 3.25, "nearest_neighbours_A": {"N": [3.54, 3.55, 3.55], "B": [3.56, 3.56, 3.57]}}, {"hop": "climbed", "top_eV": 11.08, "images_height_A": [3.25, 2.99, 2.52, 2.09, -0.02, -2.47, -2.51, -3.2, -3.25], "images_eV": [0.0, 0.31, 3.75, 8.2, 11.08, 7.43, 1.44, 0.02, 0.0], "images_cell_moment_muB": [1.0, 1.0, 1.0, 1.0, 1.0, 1.0, 1.0, 1.0, 1.0]}, {"minimum_eV": 0.0, "height_A": -3.25, "nearest_neighbours_A": {"N": [3.54, 3.55, 3.55], "B": [3.56, 3.56, 3.57]}}]}, "structures": {"about": "Cartesian positions in Å, from r²SCAN+rVV10, of the guest and of 24 of the sheet's atoms about its way.", "cell": [[14.996, 0.0, 0.0], [-7.498, 12.987, 0.0], [0.0, 0.0, 14.0]], "empty": ["B 0.00 1.44 0.00", "N 1.25 0.72 0.00", "B -1.25 3.61 0.00", "N 0.00 2.89 0.00", "B 2.50 -2.89 0.00", "B 1.25 -0.72 0.00", "N 2.50 -1.44 0.00", "B 2.50 1.44 0.00", "N 3.75 0.72 0.00", "B 1.25 3.61 0.00", "N 2.50 2.89 0.00", "B 3.75 -0.72 0.00", "N -3.75 0.72 0.00", "B -2.50 -2.89 0.00", "N -1.25 -3.61 0.00", "B -3.75 -0.72 0.00", "N -2.50 -1.44 0.00", "B -2.50 1.44 0.00", "N -1.25 0.72 0.00", "N -2.50 2.89 0.00", "B 0.00 -2.89 0.00", "N 1.25 -3.61 0.00", "B -1.25 -0.72 0.00", "N 0.00 -1.44 0.00"], "landing_from_above": ["K -0.01 0.01 3.24", "B 0.00 1.45 -0.02", "N 1.25 0.72 0.00", "B -1.25 3.61 -0.01", "N 0.00 2.89 -0.02", "B 2.50 -2.89 -0.01", "B 1.25 -0.72 -0.02", "N 2.50 -1.44 -0.02", "B 2.50 1.45 0.00", "N 3.75 0.72 0.00", "B 1.25 3.61 -0.01", "N 2.50 2.89 0.00", "B 3.75 -0.72 -0.01", "N -3.75 0.72 0.00", "B -2.50 -2.89 -0.01", "N -1.25 -3.61 0.00", "B -3.75 -0.72 -0.01", "N -2.50 -1.44 -0.02", "B -2.50 1.45 0.00", "N -1.25 0.72 0.00", "N -2.50 2.89 0.00", "B 0.00 -2.89 0.00", "N 1.25 -3.61 0.00", "B -1.25 -0.72 -0.02", "N 0.00 -1.44 0.00"], "top_of_the_path": ["K -0.84 0.28 0.29", "B 0.26 1.68 -1.19", "N 1.35 0.75 -1.05", "B -1.22 3.51 0.14", "N 0.03 2.86 -0.36", "B 2.55 -2.90 -0.42", "B 1.29 -0.81 -0.95", "N 2.58 -1.47 -0.69", "B 2.58 1.44 -0.67", "N 3.81 0.72 -0.57", "B 1.30 3.60 -0.25", "N 2.55 2.89 -0.42", "B 3.81 -0.74 -0.58", "N -3.86 0.72 0.60", "B -2.47 -2.88 0.60", "N -1.21 -3.50 0.23", "B -3.89 -0.72 0.63", "N -2.70 -1.49 1.20", "B -2.80 1.51 1.26", "N -2.18 0.78 2.36", "N -2.46 2.82 0.61", "B 0.05 -2.81 -0.30", "N 1.30 -3.60 -0.22", "B -2.36 -0.49 2.09", "N 0.09 -1.53 -0.85"]}, "run_times": ["relaxation with r²SCAN+rVV10 in our DFT code (2 atoms): 4 s on 8 vCPUs (AMD EPYC).", "starting structures, relaxed by the learned potential PET-MAD-S 1.6 (72 atoms): 69 s on 4 vCPUs (AMD EPYC).", "r²SCAN+rVV10 relaxations in our DFT code, with searches for lower electronic states, 8 runs (72 to 73 atoms): 25 to 150 s each on 16 vCPUs (AMD EPYC).", "a search for resting places and paths, by the learned potential PET-MAD-S 1.6 (73 atoms): 950 s on 8 vCPUs (AMD EPYC).", "r²SCAN+rVV10 climbing elastic band in our DFT code, with a search for lower electronic states at its top (73 atoms): 661 s on 16 vCPUs (AMD EPYC).", "single points in our DFT code, with searches for lower electronic states, by r²SCAN+rVV10, rev-vdW-DF2, RPBE, 4 runs (1 to 73 atoms): 69 to 148 s each on 16 vCPUs (AMD EPYC).", "HSE06+rVV10 single point in our DFT code, started from r²SCAN+rVV10's, with searches for lower electronic states, 4 runs (1 to 73 atoms): 12 to 22 s each on one H200.", "single points in our DFT code, with searches for lower electronic states, by r²SCAN+rVV10 (72 atoms): 88 s on 16 vCPUs (AMD EPYC).", "r²SCAN+rVV10 relaxation of the solid metal in our DFT code (1 atoms): 16 s on 8 vCPUs (AMD EPYC)."]}